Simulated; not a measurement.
{"formula": "BaAgPS4", "space_group": "I-4", "property": "Raman spectrum", "method": {"name": "harmonic modes at Γ, from force constants by displacements in r²SCAN+rVV10, and Born charges and Raman tensors by perturbation theory in r²SCAN, with Placzek's formula for a powder's areas at 532 nm and 300 K, off resonance", "program": "The DFT code, with our own scripts for the modes, their symmetries and their areas", "known_error": "In our tests on 40 insulators, half of 110 measured Raman lines were met within 1.4%, and nine in ten within 7%; none of those crystals had an imaginary mode at Γ."}, "notes": ["Strongest means of largest area. Widths aren't calculated, and a narrow line may stand taller.", "A mode whose frequency is imaginary or zero has no Raman strength.", "Only a few kinds of bond are examined in naming a mode's motion, so it may also stretch others.", "An imaginary frequency means that in r²SCAN+rVV10 the crystal would distort along that vibration.", "A negative frequency is an imaginary one.", "Stability away from Γ wasn't calculated.", "The remaining notes are on the crystal's structure and ground state.", "r²SCAN+rVV10 puts Cu's and Ag's filled d levels too high, so such a compound's gap is typically 0.6 to 1.1 eV too narrow, and can close."], "caution": "Some of these results are doubtful; see the notes after them.", "structure": {"cell": {"a": 7.211, "c": 7.56}, "sites": [["Ag", "2a", 0, 0, 0], ["Ba", "2b", 0, 0, 0.5], ["P", "2c", 0, 0.5, 0.25], ["S", "8g", 0.1394, 0.295, 0.1162]], "relaxed_in": "r²SCAN+rVV10", "starting_structure": "a calculated one from the Alexandria database"}, "values": {"lines_allowed_by_symmetry": 13, "strongest_line_cm-1": null, "strongest_line_percent_of_area": null, "strongest_line_efficiency_1e-9_per_cm_per_sr": null, "total_efficiency_1e-9_per_cm_per_sr": null, "lines": [{"frequency_cm-1": -44, "symmetry": "E", "area_percent_of_strongest": null, "kinetic_energy_and_motion": "S 87%; turns PS₄ groups"}, {"frequency_cm-1": 42, "symmetry": "B", "area_percent_of_strongest": null, "kinetic_energy_and_motion": "S 47%, Ag 42%"}, {"frequency_cm-1": 53, "symmetry": "B", "area_percent_of_strongest": null, "kinetic_energy_and_motion": "Ba 62%, Ag 30%"}, {"frequency_cm-1": 86, "symmetry": "E", "area_percent_of_strongest": null, "kinetic_energy_and_motion": "Ba 49%, Ag 45%"}, {"frequency_cm-1": 121, "symmetry": "A", "area_percent_of_strongest": null, "kinetic_energy_and_motion": "S 100%; bends PS₄ groups"}, {"frequency_cm-1": 162, "symmetry": "E", "area_percent_of_strongest": null, "kinetic_energy_and_motion": "S 55%, Ag 17%, P 15%"}, {"frequency_cm-1": 223, "symmetry": "B", "area_percent_of_strongest": null, "kinetic_energy_and_motion": "S 77%, P 22%; bends PS₄ groups"}, {"frequency_cm-1": 223, "symmetry": "A", "area_percent_of_strongest": null, "kinetic_energy_and_motion": "S 100%; turns PS₄ groups"}, {"frequency_cm-1": 299, "symmetry": "B", "area_percent_of_strongest": null, "kinetic_energy_and_motion": "S 98%; bends PS₄ groups"}, {"frequency_cm-1": 314, "symmetry": "E", "area_percent_of_strongest": null, "kinetic_energy_and_motion": "S 83%; bends PS₄ groups"}, {"frequency_cm-1": 419, "symmetry": "A", "area_percent_of_strongest": null, "kinetic_energy_and_motion": "S 100%; stretches P–S symmetrically"}, {"frequency_cm-1": 496, "symmetry": "B", "area_percent_of_strongest": null, "kinetic_energy_and_motion": "P 61%, S 39%; stretches P–S antisymmetrically"}, {"frequency_cm-1": 535, "symmetry": "E", "area_percent_of_strongest": null, "kinetic_energy_and_motion": "P 62%, S 38%; stretches P–S antisymmetrically"}], "optical_modes_by_where_symmetry_allows_them": {"Raman": "3A", "Raman and infrared": "5B + 5E"}, "mean_electronic_permittivity": 4.6}, "ground_state": {"method": "r²SCAN+rVV10", "program": "dft", "energy_above_hull_meV_per_atom": 140, "magnetic_order": "none"}, "notes_on_the_results": {"notes": ["Its lines under 50 cm⁻¹ aren't counted among the strongest, in the shares or in the efficiencies. They lie close to the laser's own line, and their areas go nearly as the inverse square of an unsure frequency. As calculated, and in percent of the strongest line above 50 cm⁻¹, the area is 9 at 42 cm⁻¹.", "By the unsettled areas, the line of largest area above 50 cm⁻¹, at 419 cm⁻¹ and of symmetry A, has an efficiency of 1152 × 10⁻⁹ per cm and steradian, and 44% of the area of all the transverse lines above 50 cm⁻¹. Together, they have 2599 × 10⁻⁹ per cm and steradian.", "No strongest line or area counts as a value, since the structure is unstable as calculated.", "In the vibration at 419 cm⁻¹, with the largest move of an atom taken as 0.1 Å, the first-order changes of length include +0.10 Å for P–S (2.05 Å long) and −0.07 Å for Ag–S (2.51 Å long).", "With a least direct gap of only 2.58 eV in r²SCAN+rVV10, the Raman strengths are rough, and in our test a gap of 1.2 eV gave ZnO the wrong strongest line. They grow fast as a gap narrows, so any error in the gap shows in them, and a laser of 2.33 eV that is near the real gap, or above it, gives other strengths, by resonance.", "Polar modes are given at their transverse frequencies, with only the Raman area that is scattered within about 15 cm⁻¹ of those. Their longitudinal and oblique waves scatter at other frequencies, up to 564 cm⁻¹, and are left out of the lines, the total and the shares."]}, "run_times": {"this_property": ["r²SCAN+rVV10 finite-difference Γ-point phonons with their ground state (7 atoms, 72 k-points): 46 s on 16 vCPUs (Intel Xeon).", "r²SCAN DFPT permittivity and Born charges with their ground state (7 atoms, 72 k-points, further k-points of its own for the field's response): 15 s on 16 vCPUs (Intel Xeon).", "r²SCAN DFPT Raman tensors and χ⁽²⁾ with their ground state (7 atoms, 4×4×4 k-mesh, further k-points of its own for the field's response): 20 s on 16 vCPUs (AMD EPYC).", "Together these used 22 vCPU-minutes."]}}